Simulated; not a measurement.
{"material": "amorphous SiO₂/largely crystalline HfO₂ with an oxide layer of 75% Dy and 25% La", "family": "dipole layers between amorphous silica and largely crystalline hafnia", "design": {"dopant": "La", "codopant": "Dy", "share": 75}, "added_cations_1e14_per_cm2": {"Dy": 5.44, "La": 1.81}, "method": "Learned potentials made this structure. NEP89 quenched the two films, and PET-MAD relaxed them, and then, with every mass set to 25 u, melted the middle of the stack at 5000 K, held it at 3200 K for 4.5 ps, cooled it to 1400 K in 9 ps and then to 100 K, and relaxed it. r²SCAN in our DFT code at 500 eV (PAW, Γ point, dipole correction) then relaxed it for up to 12 steps, towards 0.12 eV/Å. Atoms tagged 0 stayed where the potentials put them, and those tagged 2 moved as one body. The undoped stacks' and crystalline oxides' values were calculated beforehand in our DFT code, with the same PAW files. A threshold shift is the vacuum step of a blank, which is the same stack with a layer of HfO₂, less this stack's. The learned potential is poor for open 4f shells, so it melted Y in place of Dy, and only the DFT relaxation tells the two apart. There Dy is trivalent, with its 4f electrons held in the core, so their levels are left out of the gap.", "check_against_measurements": "This method missed its check: for six elements, differences between mean shifts were 0.32 V off, where 0.25 was allowed and predicting no change gives 0.44. That supports a large change's direction, and not its size. The other quantities are unchecked. Measured with Dy alone, in other stacks: about −0.25 V from a 1 nm cap, of which an unknown share reached the interface (Van Elshocht et al., Journal of Vacuum Science and Technology B 27, 209, 2009).", "limits": "There is no silicon channel, gate metal or fixed charge, and the layer was put at the interface by hand. The potentials have no explicit long-range electrostatics. PET-MAD's energies favour large dipoles more than r²SCAN's do, so it probably exaggerates differences between layers. The slab's free faces can set its gap. The melt's height is fixed by an assumed volume for each oxide, which the added thickness mostly repeats.", "note": "This is one small glass. Its step scatters from glass to glass by 0.6 to 1.2 V, depending on the layer, so only the mean of many is a prediction. A state's shares are as our DFT code divides it among the atoms, and another division would give other shares.", "caution": "Some of these results are doubtful; see the notes after them.", "zero_of_the_shifts": "The blank only adds HfO₂ to HfO₂, which should shift nothing, yet its vacuum step lies 0.26 ± 0.05 V from that of the stack with no layer, for an unknown cause. So the zero of these shifts is unsure by about that much, and those from the blank were mostly more negative than the measured ones.", "threshold_shift_of_all_cells_V": {"mean": -0.403, "standard_error": 0.076, "cells": 128, "mean_from_the_stack_with_no_layer": -0.138}, "r2SCAN": {"vacuum_step_hafnia_less_silica_eV": -1.113, "slab_gap_eV": 3.989, "highest_filled_state_shares": {"O": 0.94, "Si": 0.0, "Hf": 0.04, "Dy": 0.01, "La": 0.0}, "lowest_empty_state_shares": {"O": 0.58, "Si": 0.04, "Hf": 0.06, "Dy": 0.19, "La": 0.13}, "threshold_shift_V": -0.749, "largest_force_left_eV_per_angstrom": 0.087, "dopants": {"Dy": {"effective_coordination_number": 5.0, "oxygen_bond_angstrom": 2.254, "share_of_its_oxygens_on_Si": 0.41, "share_of_its_oxygens_on_Hf": 0.45}, "La": {"effective_coordination_number": 5.45, "oxygen_bond_angstrom": 2.433, "share_of_its_oxygens_on_Si": 0.4, "share_of_its_oxygens_on_Hf": 0.3}}, "Si_O_Si_bridges": 45, "oxygens_on_one_Si": 7, "O_O_bonds": 0}, "structure_from_the_learned_potentials": {"cell_angstrom": [10.5, 10.5, 29.0], "elements": "O O O O Si O Si O O O O O Si O O Si Si Si O Si Si O O O Si O Si O O Si O O O Si O O O O O Si Si O O Si O O O O O Si Si O O O O O O Si Si O Si O O O Si Si O O Si O O Si O Hf Hf O O O O O O O O O O O O Hf O O Hf Hf O O O Hf Hf O O Hf O Hf Hf O Hf Hf Hf Hf O O Hf O Hf O O O O O O O O O O Hf O O O O Hf Hf Hf Hf O O O O Hf O Hf O O Hf O O O Dy O Dy O Dy O O La Dy O O O O Dy La Dy O O O", "tags": "01001111001000010100011011110001001000001110110010001011111100011010110121211222221112211222122211121112112111222212111121112122211212222221211111111111111111111111", "positions_angstrom": [[7.958, 3.794, 7.64], [6.333, 9.006, 10.12], [5.118, 6.359, 5.34], [9.864, 5.05, 6.089], [2.882, 9.647, 9.624], [0.931, 2.814, 9.823], [3.902, 4.447, 10.56], [8.562, 0.784, 10.457], [9.252, 0.925, 7.791], [0.346, 1.408, 5.658], [4.77, 3.222, 11.352], [6.62, 9.999, 7.654], [1.799, 3.466, 8.602], [5.679, 4.941, 7.429], [5.818, 0.955, 5.481], [9.688, 7.499, 12.012], [1.825, 1.175, 6.336], [6.716, 8.672, 11.717], [1.164, 7.209, 6.547], [4.845, 2.131, 6.032], [5.746, 4.946, 5.796], [6.64, 3.28, 9.638], [7.046, 2.082, 12.042], [1.703, 10.051, 6.341], [0.995, 1.27, 10.344], [2.233, 10.029, 13.256], [6.406, 6.064, 10.784], [5.031, 5.552, 10.08], [5.318, 7.782, 7.67], [0.31, 5.913, 7.121], [3.46, 8.271, 5.995], [10.303, 4.366, 16.326], [8.858, 8.914, 8.82], [5.643, 9.071, 8.603], [2.75, 8.712, 10.98], [2.117, 8.838, 8.42], [7.311, 4.863, 5.331], [4.976, 3.59, 5.28], [1.847, 2.175, 7.624], [2.095, 8.552, 6.822], [8.98, 7.344, 9.275], [2.59, 7.39, 13.446], [0.315, 0.058, 9.509], [9.296, 1.217, 6.162], [0.414, 3.852, 13.542], [3.259, 3.844, 9.197], [4.357, 10.012, 8.921], [9.771, 6.56, 8.146], [7.563, 6.593, 9.72], [6.4, 3.652, 8.113], [5.002, 7.804, 6.07], [8.697, 2.614, 5.586], [10.029, 7.214, 10.478], [8.28, 0.032, 5.612], [8.318, 8.395, 12.044], [8.387, 4.358, 14.191], [2.854, 4.979, 11.599], [9.234, 0.01, 9.142], [8.859, 1.733, 11.866], [7.51, 5.556, 18.386], [6.719, 10.214, 6.017], [3.318, 1.574, 5.758], [5.481, 2.404, 7.542], [0.202, 1.319, 11.759], [9.479, 4.404, 13.003], [8.514, 4.124, 6.143], [2.532, 0.658, 10.284], [6.064, 8.851, 5.392], [6.417, 3.313, 11.217], [6.176, 9.654, 12.871], [1.253, 4.799, 7.853], [2.041, 8.576, 12.489], [6.373, 2.428, 21.897], [8.996, 9.432, 19.533], [7.838, 2.426, 23.289], [10.44, 9.407, 18.063], [7.612, 9.44, 18.003], [1.12, 5.929, 21.9], [1.121, 9.433, 21.896], [1.123, 2.432, 21.906], [9.096, 9.442, 21.699], [3.884, 7.682, 23.655], [7.848, 0.609, 19.815], [8.951, 1.339, 13.486], [4.436, 10.162, 15.113], [6.69, 4.174, 23.719], [3.848, 9.443, 21.7], [1.051, 0.694, 18.024], [5.163, 9.419, 17.95], [3.883, 4.18, 23.666], [5.26, 7.677, 22.19], [7.843, 5.925, 23.288], [1.632, 0.789, 15.987], [1.446, 7.681, 23.708], [9.099, 2.429, 21.707], [5.254, 0.679, 22.189], [6.029, 4.178, 18.047], [2.582, 7.807, 19.787], [2.423, 9.32, 17.797], [0.004, 0.682, 22.191], [5.037, 0.722, 19.949], [6.449, 7.684, 18.259], [3.736, 9.453, 19.452], [6.696, 7.676, 23.715], [3.735, 6.095, 19.627], [6.5, 0.698, 18.306], [7.843, 9.43, 23.285], [3.66, 2.306, 19.485], [6.951, 7.482, 16.272], [2.512, 0.641, 19.549], [2.593, 5.929, 23.285], [6.37, 9.428, 21.9], [2.591, 2.43, 23.294], [9.13, 4.18, 23.663], [9.893, 4.17, 19.986], [1.439, 0.678, 23.718], [1.968, 5.512, 18.939], [5.243, 2.226, 14.356], [9.946, 6.501, 17.846], [9.966, 1.848, 17.822], [9.13, 0.678, 23.664], [10.356, 7.675, 20.092], [4.691, 4.146, 19.909], [9.098, 6.04, 19.581], [6.687, 0.679, 23.714], [10.372, 0.66, 20.067], [3.881, 0.682, 23.662], [1.442, 4.182, 23.72], [0.008, 7.681, 22.187], [9.112, 2.295, 19.536], [1.118, 7.685, 18.344], [0.007, 4.178, 22.194], [4.953, 6.033, 18.022], [9.097, 5.931, 21.703], [9.135, 7.682, 23.656], [3.85, 5.926, 21.703], [2.592, 9.433, 23.284], [3.848, 2.434, 21.708], [5.255, 4.175, 22.194], [7.831, 7.685, 19.763], [6.372, 5.924, 21.903], [1.505, 4.729, 17.11], [5.085, 7.736, 20.018], [2.685, 2.377, 13.702], [6.969, 0.863, 16.294], [0.767, 1.474, 13.934], [2.878, 4.249, 15.736], [2.343, 4.756, 13.628], [6.042, 7.201, 11.866], [8.48, 5.534, 16.202], [2.237, 2.756, 18.048], [0.396, 8.422, 12.537], [2.645, 8.868, 15.499], [7.294, 2.485, 14.775], [4.88, 2.298, 17.814], [9.631, 6.042, 12.731], [6.774, 4.078, 16.259], [1.793, 6.812, 16.617], [3.58, 2.151, 15.851], [4.38, 0.931, 12.779], [6.429, 9.481, 15.364], [7.271, 2.761, 18.777], [9.144, 3.39, 11.742], [6.894, 4.797, 11.684]]}, "structure_after_r2SCAN": {"cell_angstrom": [10.5, 10.5, 29.0], "elements": "O O O O Si O Si O O O O O Si O O Si Si Si O Si Si O O O Si O Si O O Si O O O Si O O O O O Si Si O O Si O O O O O Si Si O O O O O O Si Si O Si O O O Si Si O O Si O O Si O Hf Hf O O O O O O O O O O O O Hf O O Hf Hf O O O Hf Hf O O Hf O Hf Hf O Hf Hf Hf Hf O O Hf O Hf O O O O O O O O O O Hf O O O O Hf Hf Hf Hf O O O O Hf O Hf O O Hf O O O Dy O Dy O Dy O O La Dy O O O O Dy La Dy O O O", "tags": "01001111001000010100011011110001001000001110110010001011111100011010110121211222221112211222122211121112112111222212111121112122211212222221211111111111111111111111", "positions_angstrom": [[7.958, 3.794, 7.64], [6.358, 9.002, 10.092], [5.118, 6.359, 5.34], [9.864, 5.05, 6.089], [2.888, 9.652, 9.606], [0.939, 2.818, 9.818], [3.914, 4.484, 10.497], [8.551, 0.765, 10.429], [9.252, 0.925, 7.791], [0.346, 1.408, 5.658], [4.772, 3.275, 11.304], [6.62, 9.999, 7.654], [1.799, 3.466, 8.602], [5.679, 4.941, 7.429], [5.818, 0.955, 5.481], [9.751, 7.506, 11.953], [1.825, 1.175, 6.336], [6.761, 8.677, 11.679], [1.164, 7.209, 6.547], [4.845, 2.131, 6.032], [5.746, 4.946, 5.796], [6.657, 3.281, 9.627], [7.058, 2.114, 12.009], [1.703, 10.051, 6.341], [1.005, 1.265, 10.304], [2.26, 10.053, 13.17], [6.413, 6.089, 10.768], [5.053, 5.584, 10.031], [5.318, 7.782, 7.67], [0.31, 5.913, 7.121], [3.46, 8.271, 5.995], [10.446, 4.515, 16.035], [8.858, 8.914, 8.82], [5.643, 9.071, 8.603], [2.77, 8.708, 10.938], [2.117, 8.838, 8.42], [7.311, 4.863, 5.331], [4.976, 3.59, 5.28], [1.847, 2.175, 7.624], [2.095, 8.552, 6.822], [8.997, 7.352, 9.269], [2.601, 7.403, 13.36], [0.327, 0.056, 9.465], [9.296, 1.217, 6.162], [0.462, 3.792, 13.352], [3.278, 3.84, 9.15], [4.357, 10.012, 8.921], [9.771, 6.56, 8.146], [7.592, 6.603, 9.725], [6.4, 3.652, 8.113], [5.002, 7.804, 6.07], [8.697, 2.614, 5.586], [10.099, 7.249, 10.424], [8.28, 0.032, 5.612], [8.35, 8.341, 12.0], [8.455, 4.406, 14.017], [2.845, 5.057, 11.486], [9.238, 0.001, 9.128], [8.882, 1.739, 11.797], [7.617, 5.639, 18.141], [6.719, 10.214, 6.017], [3.318, 1.574, 5.758], [5.481, 2.404, 7.542], [0.2, 1.297, 11.7], [9.55, 4.395, 12.848], [8.514, 4.124, 6.143], [2.54, 0.663, 10.251], [6.064, 8.851, 5.392], [6.419, 3.346, 11.199], [6.289, 9.712, 12.802], [1.253, 4.799, 7.853], [2.047, 8.599, 12.427], [6.493, 2.534, 21.622], [9.094, 9.527, 19.257], [7.957, 2.531, 23.015], [10.533, 9.498, 17.796], [7.707, 9.548, 17.726], [1.239, 6.034, 21.626], [1.24, 9.538, 21.622], [1.242, 2.537, 21.632], [9.215, 9.547, 21.425], [4.004, 7.788, 23.381], [7.973, 0.715, 19.549], [8.978, 1.369, 13.412], [4.567, 10.274, 14.888], [6.81, 4.279, 23.444], [3.967, 9.548, 21.426], [1.156, 0.776, 17.829], [5.261, 9.492, 17.66], [4.002, 4.286, 23.392], [5.38, 7.782, 21.916], [7.962, 6.031, 23.014], [1.765, 0.858, 15.825], [1.565, 7.786, 23.434], [9.218, 2.535, 21.433], [5.374, 0.784, 21.914], [6.127, 4.276, 17.795], [2.708, 7.906, 19.56], [2.512, 9.415, 17.605], [0.124, 0.787, 21.917], [5.158, 0.818, 19.69], [6.559, 7.774, 18.006], [3.862, 9.548, 19.203], [6.815, 7.782, 23.44], [3.851, 6.198, 19.37], [6.608, 0.823, 18.068], [7.962, 9.536, 23.011], [3.771, 2.414, 19.243], [7.09, 7.561, 16.028], [2.647, 0.744, 19.311], [2.712, 6.034, 23.011], [6.489, 9.533, 21.626], [2.71, 2.535, 23.02], [9.25, 4.286, 23.388], [10.016, 4.269, 19.705], [1.558, 0.784, 23.444], [2.069, 5.624, 18.739], [5.263, 2.338, 14.189], [10.055, 6.593, 17.588], [10.089, 1.963, 17.556], [9.249, 0.783, 23.39], [10.46, 7.777, 19.826], [4.813, 4.254, 19.651], [9.208, 6.132, 19.311], [6.807, 0.784, 23.44], [10.495, 0.765, 19.788], [4.0, 0.787, 23.388], [1.561, 4.288, 23.446], [0.127, 7.787, 21.913], [9.224, 2.405, 19.259], [1.231, 7.782, 18.126], [0.126, 4.283, 21.92], [5.067, 6.135, 17.758], [9.217, 6.037, 21.429], [9.254, 7.788, 23.382], [3.969, 6.032, 21.428], [2.711, 9.539, 23.01], [3.967, 2.539, 21.434], [5.374, 4.28, 21.92], [7.943, 7.788, 19.488], [6.491, 6.03, 21.629], [1.604, 4.82, 16.919], [5.208, 7.839, 19.75], [2.716, 2.422, 13.561], [7.06, 0.989, 16.082], [0.812, 1.511, 13.853], [2.976, 4.35, 15.554], [2.31, 4.859, 13.51], [6.04, 7.229, 11.846], [8.563, 5.632, 15.951], [2.338, 2.878, 17.841], [0.407, 8.475, 12.494], [2.833, 8.943, 15.347], [7.311, 2.568, 14.568], [4.985, 2.4, 17.577], [9.787, 6.036, 12.64], [6.837, 4.201, 16.01], [1.935, 6.902, 16.429], [3.634, 2.258, 15.664], [4.409, 0.97, 12.67], [6.577, 9.587, 15.191], [7.395, 2.862, 18.497], [9.151, 3.393, 11.595], [6.892, 4.826, 11.669]]}, "notes_on_the_results": {"known_limit": "Where our DFT code holds a lanthanide's 4f shell in the core, it uses pslibrary's PAW files with an added f projector. That projector was set by agreement with VASP, so a repeat in VASP isn't wholly independent. "}, "run_times": ["melt and quench of 2 cells with the learned potential PET-MAD, 64 runs (164 atoms): 2,496 to 7,906 s each on 4 vCPUs (AMD EPYC, Intel Xeon).", "r²SCAN relaxation in our DFT code, 128 runs (164 atoms): 144 to 1,318 s each on 16 vCPUs (AMD EPYC, Intel Xeon).", "HSE06 single point in our DFT code, 4 runs (164 atoms): 440 to 667 s each on 16 vCPUs (AMD EPYC)."]}